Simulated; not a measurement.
{"formula": "K3TeI7", "space_group": "Cm", "property": "orbital make-up of the electronic states", "method": {"name": "r²SCAN+rVV10, with Löwdin's projections of the states", "program": "our DFT code", "known_error": "In our tests on 61 crystals, our DFT code and VASP agreed within 0.05 eV on a centre and 1 point on a share nine times in ten, but another choice of orbitals often changes a share by 10 to 60% of itself, and typically moves a centre by 0.1 eV, or by 0.3 for an early metal's d and 0.7 for a metal's p."}, "notes": ["Our DFT code projects the states on free atoms' orbitals, made orthogonal by Löwdin's method, and our own script averages over energy, so counts and shares are approximate.", "A shell's centre is the mean energy of the middle 80% of its filled states, over all its element's atoms, and its marks are the means around their 10% and 90% points. Its count includes its share of the bonds, so a formally empty shell has one too.", "Energies are from the valence-band top, and states are counted down to −17 eV. A shell may have gaps between its marks, so its centre is a mean and needn't be a level. Weight in a distant band can pull a mark far out, and the centre too.", "The shares of the highest filled and the lowest empty state are means over any states that are degenerate with them. Those within 0.3 eV can differ, since a flatter band nearby can outweigh that state.", "The rest of the states lies in shells that aren't named, such as most elements' outer s, or in no orbital, as between the atoms. Most metals' empty p shells aren't projected on, so their neighbours' counts and shares take in part of that weight.", "These states are calculated without spin–orbit coupling, which would split I 5p and Te 5p.", "The remaining notes are on the crystal's structure and ground state.", "The gap of a halide in r²SCAN+rVV10 is typically 25 to 35% too narrow, by our tests.", "With spin–orbit coupling a gap in r²SCAN+rVV10 is usually too narrow, so it needn't be nearer the real one than the gap without."], "caution": "The crystal's structure or ground state is in some doubt; see the notes after the results.", "structure": {"cell": {"a": 9.963, "b": 11.518, "c": 8.519, "beta": 102.5}, "sites": [["K", "2a", 0, 0, 0], ["K", "4b", 0.029, 0.2771, 0.452], ["Te", "2a", 0.5468, 0, 0.955], ["I", "2a", 0.1275, 0, 0.4086], ["I", "2a", 0.3691, 0, 0.1807], ["I", "2a", 0.723, 0, 0.6719], ["I", "4b", 0.2236, 0.3203, 0.154], ["I", "4b", 0.383, 0.1909, 0.7841]], "relaxed_in": "r²SCAN+rVV10", "starting_structure": "a calculated one from the Alexandria database"}, "values": {"filled_shells": {"K 3p": {"electrons_per_atom": 6.0, "centre_eV": -13.07, "lower_mark_eV": -13.2, "upper_mark_eV": -13.0}, "Te 5s": {"electrons_per_atom": 2.0, "centre_eV": -11.43, "lower_mark_eV": -13.5, "upper_mark_eV": -4.6}, "Te 5p": {"electrons_per_atom": 3.3, "centre_eV": null, "lower_mark_eV": null, "upper_mark_eV": -2.2}, "I 5p": {"electrons_per_atom": 5.4, "centre_eV": -1.28, "lower_mark_eV": -3.2, "upper_mark_eV": -0.3}}, "shares_within_0.3_eV_of_the_valence_band_top_percent": {"I 5p": 94, "Te 5p": 3, "Te 5s": 2, "the rest": 2}, "shares_within_0.3_eV_of_the_conduction_band_bottom_percent": {"I 5p": 51, "Te 5p": 42, "the rest": 7}, "shares_of_the_highest_filled_state_percent": {"I 5p": 91, "Te 5p": 4, "Te 5s": 3, "the rest": 2}, "shares_of_the_lowest_empty_state_percent": {"I 5p": 53, "Te 5p": 40, "Te 5s": 1, "the rest": 7}}, "ground_state": {"method": "r²SCAN+rVV10", "program": "our DFT code", "energy_above_hull_meV_per_atom": 72, "magnetic_order": "none"}, "notes_on_the_results": {"notes": ["Part of Te 5p lies far down, among the s bands, which pull its lower mark down to −8.5 eV, and can pull its centre too, which comes out at −4.15 eV, so neither is given as a value.", "The highest energy at which K 3p holds most of the states is −12.93 eV, and the next band begins 0.75 eV above that.", "The remaining notes are on the crystal's structure and ground state.", "The crystal's relaxation moved far from the starting structure."]}, "run_times": {"this_property": ["Our DFT code, r²SCAN+rVV10 single point with density of states (11 atoms, 48 k-points, 448-point k-mesh for the density of states): 95 s on 16 vCPUs (Intel Xeon)."]}}